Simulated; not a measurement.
{"formula": "CaRh2Al9", "space_group": "P6/mmm", "property": "plasma frequency and Fermi velocity", "method": {"name": "r²SCAN", "program": "The DFT code and BoltzTraP2 26.3.1", "known_error": "In our tests on 28 metals, its plasma frequencies missed the measured ones by 13% in the median and were mostly too high, most of all in the magnets Fe and FeSn, at 1.7 and 2.6 times the measured."}, "notes": ["BoltzTraP2 interpolated the bands from 228 irreducible k-points. The sums over the Fermi surface are at 300 K, without spin–orbit coupling. The plasma frequency is Drude's, unscreened. All electrons are taken to have one mean free path λ, which isn't calculated. Correlations that make electrons heavier are left out."], "structure": {"cell": {"a": 8.069, "c": 3.915}, "sites": [["Ca", "1a", 0, 0, 0], ["Rh", "2c", "1/3", "2/3", 0], ["Al", "3f", 0.5, 0, 0], ["Al", "6m", 0.2089, 0.4178, 0.5]], "relaxed_in": "r²SCAN", "starting_structure": "a calculated one from the Alexandria database"}, "values": {"plasma_frequency_eV": 3.65, "rms_fermi_velocity_1e5_m_per_s": 8.52, "resistivity_times_mean_free_path_1e-16_ohm_m2": 32.8, "lowest_plasma_frequency_eV": 3.36, "highest_plasma_frequency_eV": 4.19, "resistivity_times_mean_free_path_along_best_axis_1e-16_ohm_m2": 26.7, "resistivity_times_mean_free_path_along_worst_axis_1e-16_ohm_m2": 37.0}, "ground_state": {"method": "r²SCAN", "program": "dft", "energy_above_hull_meV_per_atom": 58, "magnetic_order": "none"}, "notes_on_the_results": {"notes": ["The plasma frequency is 3.36 eV in the ab plane and 4.19 along c, with a root mean square of 3.65. On their own k-mesh, these sums have 0.13 states per eV and atom at the Fermi level.", "The resistivity times λ is 37.0 × 10⁻¹⁶ Ω m² in the ab plane and 26.7 along c, with a harmonic mean of 32.8."]}, "run_times": {"this_property": ["r²SCAN single point with band energies (12 atoms, 250 k-points, bands at 49 k-points): 14 s on 4 vCPUs (AMD EPYC).", "r²SCAN single point with band energies, 4 runs (12 atoms, 250 k-points): from 5 s (bands at 90 k-points) to 10 s (bands at 320 k-points) on 16 vCPUs (AMD EPYC), summing to 31 s.", "BoltzTraP2, band interpolation and Boltzmann transport, 3 runs (12 atoms, 4 bands): from 6 s (228 irreducible k-points) to 7 s (90 irreducible k-points) on 4 vCPUs (AMD EPYC), summing to 20 s.", "Together these used 11 vCPU-minutes."]}}